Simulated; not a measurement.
{"formula": "K2ReCl4F2", "space_group": "I4/mmm", "property": "altermagnetism and spin splitting", "method": {"name": "r²SCAN+rVV10", "program": "dft", "known_error": "Its classing of a given order agreed with a second analysis for all 137 antiferromagnets in our tests, so it is as sure as the calculated order and structure."}, "notes": ["In the calculated order, spins are opposed in half of the Re–Re pairs at 6.52 Å and in all at 6.82 Å. The real crystal's pattern can be another.", "The values leave out spin–orbit coupling.", "The remaining notes are on the crystal's structure and ground state.", "Without a U, the gap in r²SCAN+rVV10 of a compound with moments on an open d shell can be several times too narrow.", "The magnetic orders were compared without spin–orbit coupling, which is strong on Re, and can change which is lowest.", "r²SCAN+rVV10 can choose the wrong magnetic order, or give one to a crystal that really has none."], "structure": {"cell": {"a": 6.816, "c": 8.786}, "sites": [["K", "4d", 0, 0.5, 0.25], ["Re", "2a", 0, 0, 0], ["Cl", "8h", 0.2452, 0.2452, 0], ["F", "4e", 0, 0, 0.2217]], "relaxed_in": "r²SCAN+rVV10", "starting_structure": "a calculated one, made by putting other elements into a structure from the Materials Project or the Crystallography Open Database and relaxing it with the learned potential PET-OMat"}, "values": {"is_altermagnet": false, "largest_spin_moment_within_a_sphere_μB": 1.35}, "ground_state": {"method": "r²SCAN+rVV10", "program": "dft", "energy_above_hull_meV_per_atom": 36, "magnetic_order": "antiferromagnetic"}, "notes_on_the_results": {"notes": ["It isn't an altermagnet, since a translation takes one spin's atoms to the other's, which makes the two spins' bands the same at every k-point. None of the orders that were searched is one."]}}